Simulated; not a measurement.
{"formula": "Na3Ta3WN8", "space_group": "R-3m", "property": "band gap", "method": {"name": "HSE06, without phonons or spin–orbit coupling, but for the values that name the coupling", "program": "dft", "known_error": "In our tests on 150 semiconductors to which it gave 1 to 4 eV, HSE06 missed the measured gap by 0.3 eV on average, and was up to about 1 eV too narrow in ionic ones."}, "notes": ["The change that spin–orbit coupling makes to the gap is from HSE06 made self-consistent with it.", "In our tests on 16 gaps under 4 eV, HSE06 with the coupling was 0.2 eV narrower than measured on average, and it can be 1 eV narrower in an ionic crystal."], "structure": {"cell": {"a": 6.176, "c": 17.103}, "sites": [["Na", "9d", 0.5, 0, 0.5], ["Ta", "9e", 0.5, 0, 0], ["W", "3a", 0, 0, 0], ["N", "6c", 0, 0, 0.2697], ["N", "18h", 0.1622, 0.8378, 0.0622]], "relaxed_in": "r²SCAN", "starting_structure": "a calculated one from the Alexandria database"}, "values": {"band_gap_eV": 1.91, "gap_type": "direct", "valence_top_at": "Γ", "conduction_bottom_at": "Γ", "least_direct_gap_eV": 1.91, "band_gap_with_spin_orbit_eV": 1.8, "least_direct_gap_with_spin_orbit_eV": 1.8}, "ground_state": {"method": "r²SCAN", "program": "dft", "energy_above_hull_meV_per_atom": 67, "band_gap_eV": 1.3, "band_gap_with_spin_orbit_eV": 1.23, "magnetic_order": "none"}, "run_times": {"this_property": ["HSE06 single point with band energies (15 atoms, 108 k-points, bands at 3 k-points): 28 s on 16 vCPUs (Intel Xeon).", "HSE06 single point (15 atoms, 25 k-points): 6 s on 16 vCPUs (AMD EPYC).", "HSE06+SOC single point (15 atoms, 25 k-points): 48 s on 16 vCPUs (Intel Xeon).", "Together these used 22 vCPU-minutes."]}}